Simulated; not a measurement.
{"formula": "BiTeO4F", "space_group": "C2/m", "property": "elastic stiffness", "method": {"name": "r²SCAN, from the stresses under small strains with the atoms relaxed, at 0 K", "program": "dft", "known_error": "In our tests of r²SCAN on semiconductors and insulators without moments, the bulk modulus was typically 6% from the measured one (167 crystals), and the shear modulus 4%, mostly too high (57)."}, "notes": ["The values leave out spin–orbit coupling.", "The remaining notes are on the crystal's structure and ground state.", "With spin–orbit coupling a gap in r²SCAN is usually too narrow, so it needn't be nearer the real one than the gap without."], "caution": "Some of these results are doubtful; see the notes after them.", "structure": {"cell": {"a": 9.622, "b": 7.41, "c": 7.114, "beta": 106.3}, "sites": [["Bi", "4i", 0.2, 0, 0.1308], ["Te", "4i", 0.3516, 0, 0.7062], ["O", "4i", 0.2223, 0, 0.4648], ["O", "4i", 0.4599, 0, 0.2865], ["O", "8j", 0.1889, 0.3136, 0.1485], ["F", "4i", 0.0209, 0, 0.8316]], "relaxed_in": "r²SCAN", "starting_structure": "a calculated one from the Alexandria database"}, "values": {"bulk_modulus_GPa": null, "shear_modulus_GPa": null, "young_modulus_GPa": null, "poisson_ratio": null, "elastically_stable": null, "elastic_constants_GPa": null, "density_g_per_cm3": 5.72}, "ground_state": {"method": "r²SCAN", "program": "dft", "energy_above_hull_meV_per_atom": 138, "magnetic_order": "none"}, "notes_on_the_results": {"notes": ["A strain of about 1% moves atoms by up to 0.30 Å, too far for the stresses to be taken as linear in it, so there are no reliable elastic constants. The crystal is very soft along that motion, or unstable. Atoms of the site O2, counting that element's sites in the structure's order, move furthest, one of them roughly along b, under the strain ε₂ = −1%, ε₄ = +1.5% (x along a and y in the plane of a and b).", "A linear fit to the stresses all the same gives, in GPa, C₁₁ = 71.3, C₁₂ = 18.8, C₁₃ = 42.0, C₂₂ = 121, C₂₃ = 20.3, C₃₃ = 101, C₄₄ = −20.3, C₅₅ = 25.0, C₆₆ = −3.4, C₁₅ = 16.2, C₂₅ = 3.4, C₃₅ = 14.6, C₄₆ = 18.5 (atoms relaxed under strains of about 1%, x along a and y in the plane of a and b). By those the crystal would be mechanically unstable, but such a fit can't show that it is. These numbers may be far off, and don't count as results.", "The remaining notes are on the crystal's structure and ground state.", "Without spin–orbit coupling, a wide gap in r²SCAN of an oxide of Bi is typically within about 10% of the measured edge of absorption."]}, "run_times": {"this_property": ["r²SCAN relaxation in a fixed cell for the elastic constants, 8 runs (14 atoms, 84 k-points): from 12 s (7 steps) to 31 s (11 steps) on 16 vCPUs, summing to 2.8 min."]}}